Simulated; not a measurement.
{"step": "CH3CH2I* → CH2CH2I* + H*", "covered_by": "(MeCp)*, 3 in the cell, or 1.9 a nm²", "abbreviations": {"MeCp": "methylcyclopentadienyl, C6H7"}, "face": "Rh(111)", "about": "Part of a network of reactions for the thermal atomic layer deposition of Rh on itself. The slab was cut from the crystal at rev-vdW-DF2's lattice (a = 3.811 Å), and is 6.6 Å thick, with its lowest 50% of atoms held. In rev-vdW-DF2's tests of this slab with Cl, CO and an adatom, a finer k-mesh than the energies' moved an energy of adsorption by up to 0.01 eV (0.6%), a wider cell (where the site was the same) by 0.04 eV (2.1%), and more held layers by 0.06 eV (3.0%), where the percentages are of those energies' mean size. The clean slab has no moment in rev-vdW-DF2, but r²SCAN+rVV10 has a magnetic state that is 3 meV an atom lower, which isn't used.", "method": "Plane-wave PAW DFT in our DFT code. rev-vdW-DF2 made the structures and vibrations, from starts that learned potentials proposed, and r²SCAN+rVV10, optB88-vdW and RPBE are single points on those structures. optB88-vdW is close kin to rev-vdW-DF2, so their agreement shows little. RPBE has no dispersion, so it binds large fragments too weakly, to the slab and to each other. A star marks what is adsorbed. Energies are electronic, with no zero-point energy unless they say so. PET-MAD ran with D3 dispersion. The slab is Rh100, with its lowest 50 atoms held, in a cell of 1.57 nm² by 25 Å, with a dipole correction. Its k-mesh is 2×2 shifted for structures and 3×3 for energies, which are extrapolated from a Gaussian smearing of 0.2 eV. Each energy had a search for lower electronic states. rev-vdW-DF2's also tested for a magnet, and the other methods have spin only where it found one. In a bond or a structure the slab's atoms are marked (s) and the layer's (l), and z is from the slab's highest atom under the layer alone. Atoms count as bonded within 1.22 times the sum of their covalent radii plus 0.1 Å, and hollows of different stacking aren't told apart. Wavenumbers are with the slab held still, so by the reduced mass the stretch of a bond to one of its atoms is too low, by up to about half where that atom is much the lighter. The layer is held still too, so the stretch of a heavy atom's bond to one of its light atoms can be several times too low. The layer's copies are spectators, and whatever the equation names is added to them. Every structure has that same count, which stay whole on the slab but are arranged anew, and its energy is taken against the layer alone, as its own search arranged it, which needn't be the lowest way. What is added can squeeze the spectators into the rest of a small cell, which can cost more than on a wide face at this coverage. Only a metal atom that is added, bare or in a complex, may bond to spectators, and not if one of its ligands is their like. Any other bond to one counts as another species, and so as another step. Whether such a layer would form, or last at a process's temperature, isn't tested here. Each reactant and product is at its lowest found, in a cell of its own with the whole layer.", "the_layer_alone_in_rev-vdW-DF2": {"copies_by_their_bonds": {"C to 1 Rh (×5)": 3}}, "search": "The learned potential PET-MAD began 18 scans and 40 guesses with the bonds half made, tried tops in 112 further arrangements of the spectators, and refined the lowest. DFT tried 4 of its lowest paths, and a lower one may exist. Moves between sites, of the spectators too, are taken to be faster than the step.", "known_errors": ["Against 15 barriers of small molecules on Ru, Rh, Ir and NiAl, derived from measurements (three are those of functionals that match molecular beams, one of them RPBE), the mean absolute error was 0.41 eV (46% of the mean size) in rev-vdW-DF2, 0.50 (55%) in r²SCAN+rVV10, 0.35 (39%) in optB88-vdW and 0.16 (18%) in RPBE. On average rev-vdW-DF2 put the 7 from the gas 0.56 eV (77%) too low, the 5 splittings on the surface 0.29 eV (31%) too low and the 3 recombinations 0.28 eV (22%) too high. In rev-vdW-DF2, 29 differences between them of over 0.2 eV (0.87 on average) were 58% off, and 86% had the right sign. So rev-vdW-DF2 missed our pass mark (0.2 eV and 25%, with differences under 50% off and 85% right in sign). RPBE met it. Trends between faces are barely tested. No measured case had a halogen, a precursor or a large ligand, or was on Mo or a silicide.", "That check is of clean faces. Among spectators only two values were checked, water's binding among O on Ru and CO's barrier to burning among O on Rh (with 0.44 of a layer, against the measured 0.5), and the mean absolute error was 0.18 eV (20% of the mean size) in rev-vdW-DF2, 0.33 (37%) in r²SCAN+rVV10, 0.18 (21%) in optB88-vdW and 0.27 (30%) in RPBE. These are too few for a pass.", "A lower arrangement may exist. A fragment that is no step's reactant has seldom had such a start.", "Of 161 random states and tops on covered faces, a search twice as long from another seed found one lower by over 0.1 eV for 29 (18%), by 1.12 eV at most, and only a higher one for 25. It found one for 1 of the 2 that had none.", "In 14 random cases with no spin in the narrower cells, VASP's r²SCAN+rVV10 gave the saddles' heights over their two ends within 0.008 eV of this program's on average (1.0% of their mean size), and 0.04 eV at worst."], "outcome": "On the lowest proposed path DFT couldn't converge this step's saddle, so the barrier is only an estimate, which may be too high or too low. The top is no stationary point: DFT relaxed it with its reacting coordinates held where PET-MAD's path was highest, and with springs on any other bond within the adsorbate that was about to part. ", "top_above_the_reactants_eV": {"clean": {"rev-vdW-DF2": 0.19, "r²SCAN+rVV10": 0.21, "optB88-vdW": 0.2, "RPBE": 0.26}}, "top_above_the_free_molecule_eV": {"clean": {"rev-vdW-DF2": -1.15, "r²SCAN+rVV10": -1.36, "optB88-vdW": -1.12, "RPBE": -0.06}}, "in_rev-vdW-DF2": {"apart": {"CH3CH2I*": "I to 3 Rh", "H*": "H to 3 Rh"}, "at_the_top": {"bonds_to_the_slab_Å": {"C1–Rh(s)": [2.29], "H3–Rh(s)": [1.68], "I8–Rh(s)": [2.64, 2.71]}, "own_bonds_Å": {"C1–H2": 1.1, "C1–H4": 1.1, "C1–C5": 1.5, "C5–H6": 1.1, "C5–H7": 1.1, "C5–I8": 2.31}, "bader_charge_e": 0.02, "bader_charges_e": {"C1": -0.12, "H2": 0.03, "H3": 0.02, "H4": 0.03, "C5": -0.12, "H6": 0.03, "H7": 0.04, "I8": 0.14}, "work_function_eV": {"the_layer_alone": 3.85, "with_it": 3.64}, "wavenumbers_cm-1": "932i 38 57 73 108 115 237 308 333 419 720 780 944 990 1006 1080 1183 1373 1395 1658 2927 2967 2996 3044", "to_the_nearest_spectators_Å": ["H2–H(l) 1.89", "H4–H(l) 2.30", "I8–H(l) 3.41"]}}, "notes": ["CH2CH2I* has no energy on this layer, as no state was found in which both stay whole, with no bond between them that would count as another species.", "Some of the clean face's values are from a cell of another width.", "Past the top further bonds part, to give C2H4* + H* + I*, so the path doesn't end at the equation's products.", "In RPBE the reactant lies above the free molecule at this structure, so barriers and rates from that state mean little there."], "doubts": ["The barrier to getting through the layer from the gas has no estimate here, and may be what limits this step."], "run_times": ["a search for a fragment's layers with the learned potential PET-MAD (191 atoms): 3,828 s on 16 vCPUs (AMD EPYC).", "anneals by molecular dynamics, and relaxations with a learned potential, and not DFT (139 atoms): 109 s on one shared H100.", "relaxations with a learned potential, and not DFT (139 atoms): 2 s on one shared H100.", "rev-vdW-DF2 relaxation of a slab in our DFT code, 4 runs (139 atoms): 261 to 433 s each on 16 vCPUs (AMD EPYC).", "a run of our DFT code that needed more memory (139 atoms): 1,418 s on 16 vCPUs (AMD EPYC).", "rev-vdW-DF2 single point on a slab in our DFT code, with a search for lower electronic states (139 atoms): 635 s on 32 vCPUs (AMD EPYC).", "a search for a fragment's poses with the learned potential PET-MAD (108 atoms): 525 s on 16 vCPUs (Intel Xeon).", "a search for a step's saddles with the learned potential PET-MAD, 2 runs (108 to 147 atoms): 1,815 to 2,541 s each on 16 vCPUs (Intel Xeon).", "a search for a fragment's poses among spectators with the learned potential PET-MAD (147 atoms): 664 s on 16 vCPUs (Intel Xeon).", "rev-vdW-DF2 search for a saddle and its ends in our DFT code, with the learned potential PET-MAD choosing the steps (147 atoms): 12,074 s on 16 vCPUs (Intel Xeon).", "rev-vdW-DF2 single point on a slab in our DFT code, with a search for lower electronic states, 3 runs (139 to 147 atoms): 92 to 1,940 s each on 16 vCPUs (AMD EPYC, Intel Xeon).", "r²SCAN+rVV10 single point on a slab in our DFT code, with a search for lower electronic states, 2 runs (139 to 147 atoms): 1,041 to 1,112 s each on 16 vCPUs (Intel Xeon).", "optB88-vdW single point on a slab in our DFT code, with a search for lower electronic states, 2 runs (139 to 147 atoms): 191 to 456 s each on 16 vCPUs (Intel Xeon).", "RPBE single point on a slab in our DFT code, with a search for lower electronic states, 2 runs (139 to 147 atoms): 117 to 196 s each on 16 vCPUs (AMD EPYC, Intel Xeon).", "rev-vdW-DF2 force constants of an adsorbate by finite differences in our DFT code, 2 runs (147 atoms): 1,036 to 1,824 s each on 16 vCPUs (Intel Xeon)."]}